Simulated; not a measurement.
{"formula": "Nb3Cl7", "space_group": "Cmce", "property": "elastic stiffness", "method": {"name": "r²SCAN, from the stresses under strains of about 1% with the atoms relaxed, at 0 K", "program": "dft", "known_error": "In our tests of r²SCAN on semiconductors and insulators without moments, the bulk modulus was typically 6% from the measured one (167 crystals), and the shear modulus 4%, mostly too high (57)."}, "notes": ["The constants are the independent ones, in Voigt's notation, with x along a and y in the plane of a and b.", "The first three moduli are a polycrystal's, as Hill's means of Reuss's and Voigt's bounds, and they give the sound speeds and the Debye temperature. The hydrostatic bulk modulus is a single crystal's, in the limit of zero pressure. The minimum conductivity is Cahill's estimate of what vibrations alone would carry in the same solid fully disordered, at high temperature, and isn't the crystal's.", "An elastically stable crystal can still have unstable vibrations."], "values": {"bulk_modulus_GPa": 20.6, "shear_modulus_GPa": 16.9, "young_modulus_GPa": 39.8, "poisson_ratio": 0.18, "elastically_stable": true, "elastic_constants_GPa": {"C11": 68.6, "C12": 8.9, "C13": 19.7, "C22": 23.9, "C23": 8.3, "C33": 41.3, "C44": 17.2, "C55": 26.3, "C66": 14.1}, "density_g_per_cm3": 3.68, "hydrostatic_bulk_modulus_GPa": 18.2, "bulk_modulus_bounds_GPa": [18.2, 23.1], "shear_modulus_bounds_GPa": [15.8, 18.0], "universal_anisotropy_index": 0.95, "bulk_over_shear_modulus": 1.22, "young_moduli_along_x_y_z_GPa": [58.1, 21.8, 34.2], "linear_compressibilities_along_x_y_z_per_TPa": [5.94, 34.6, 14.4], "longitudinal_sound_speed_km_per_s": 3.42, "transverse_sound_speed_km_per_s": 2.14, "mean_sound_speed_km_per_s": 2.36, "debye_temperature_K": 244, "minimum_lattice_thermal_conductivity_W_per_m_K": 0.52}, "measured": ["Measured: density 3.78 g/cm³."], "structure": {"cell": {"a": 13.593, "b": 12.581, "c": 11.112}, "sites": [["Nb", "8f", 0, 0.1346, 0.0962], ["Nb", "16g", 0.1087, 0.0619, 0.8881], ["Cl", "8d", 0.2519, 0, 0], ["Cl", "8e", 0.25, 0.3578, 0.25], ["Cl", "8f", 0, 0.1479, 0.7338], ["Cl", "16g", 0.1239, 0.0919, 0.2469], ["Cl", "16g", 0.1246, 0.2362, 0.9877]], "relaxed_in": "r²SCAN", "starting_structure": "a measured one from the Crystallography Open Database"}, "ground_state": {"method": "r²SCAN", "program": "dft", "energy_above_hull_meV_per_atom": 0, "magnetic_order": "none"}, "notes_on_the_results": {"notes": ["The remaining notes are on the crystal's structure and ground state.", "At its size, the gap in r²SCAN is typically 20 to 40% too narrow, by our tests, and can be under half the real one."]}, "run_times": {"this_property": ["r²SCAN relaxation in a fixed cell for the elastic constants, 7 runs (40 atoms, 32 k-points): from 11 s (1 step) to 69 s (4 steps) on 16 vCPUs, summing to 5.2 min."]}}